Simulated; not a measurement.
{"formula": "Ti2Ni9Rh", "space_group": "P4/mmm", "property": "Bader charges", "method": {"name": "r²SCAN, with Bader's analysis of the density", "program": "our DFT code", "known_error": "In our tests on over 100 crystals, our DFT code's and VASP's mean charges of an element differed by 0.01 e in the median, and by about 0.3 e at most, in perchlorates, where our DFT code's match a calculation with all the electrons."}, "notes": ["Sites are numbered by element in the order of the structure's list, and are given only where an element's atoms differ by 0.05 e or more.", "A Bader charge is not an oxidation state: in a salt it's usually smaller, and in an alloy it also counts how the atoms share the space.", "Our own script averages the atoms' charges, and gives any maximum of the density on a bond between two like atoms of a non-metal or metalloid to those atoms.", "Electrons between the atoms, as in an electride, count as an atom's unless the density has a maximum there.", "The remaining notes are on the crystal's structure and ground state.", "r²SCAN can give a metal moments that are too large, or that the real one lacks, and can choose the wrong order."], "caution": "The crystal's structure or ground state is in some doubt; see the notes after the results.", "values": {"mean_charges_e": {"Ti": 1.45, "Ni": -0.29, "Rh": -0.3}, "charges_of_unlike_sites_e": {"Ni1": 0.1, "Ni2": -0.47, "Ni3": -0.46, "Ni4": -0.21}, "mean_basin_volumes_Å3": {"Ti": 8.8, "Ni": 11.7, "Rh": 14.5}}, "structure": {"cell": {"a": 3.57, "c": 10.782}, "sites": [["Ti", "2g", 0, 0, 0.3332], ["Ni", "1c", 0.5, 0.5, 0], ["Ni", "2e", 0, 0.5, 0.5], ["Ni", "2h", 0.5, 0.5, 0.3351], ["Ni", "4i", 0, 0.5, 0.1685], ["Rh", "1a", 0, 0, 0]], "relaxed_in": "r²SCAN", "starting_structure": "a calculated one from the Alexandria database"}, "ground_state": {"method": "r²SCAN", "program": "our DFT code", "energy_above_hull_meV_per_atom": 85, "magnetic_order": "antiferromagnetic", "kind_of_order_is_decided_in_this_method": false}, "notes_on_the_results": {"notes": ["The remaining notes are on the crystal's structure and ground state.", "The magnetic order is undecided, since the lowest states are too close to rank with confidence.", "The ground state leaves out spin–orbit coupling, which is strong on Rh, and can change or remove the moments, and with them the order and any gap."]}, "run_times": {"this_property": ["Our DFT code, r²SCAN single point with Bader charges (24 atoms, 392 k-points, spin-polarised): 84 s on 16 vCPUs (Intel Xeon)."]}}